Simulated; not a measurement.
{"formula": "CdBeS2", "space_group": "I-42d", "property": "point defect", "of": {"defect": "Yb on Cd's site"}, "method": {"name": "r²SCAN supercell at one k-point, searched from several starting structures in PBEsol, corrected for its size, and set against HSE06's band edges", "program": "VASP 6.6.1, with our DFT code for the band edges and the permittivity, and pydefect 0.10.1 for the correction", "known_error": "Levels of a 4f shell weren't checked against measurement, but in r²SCAN Eu's lay 1.1 and 2.9 eV nearer the valence band, in two crystals, than an empirical model of spectra puts them; formation energies were 0.5 eV off for Schottky and Frenkel pairs, nearly all in halides, and a like calculation of neutral oxygen vacancies was 0.8 eV off."}, "notes": ["Charges from +2 to −2 were calculated, in a supercell of 48 atoms whose images lie 10.0 Å apart. There, at one mean-value k-point, away from Γ, VASP relaxed 19 defect structures with PBEsol, and then, with r²SCAN, the best at each charge that the defect held. A relaxation stops, often at its first step in the second functional, once it is predicted to gain under 4 meV more in the first or 8 meV in the second, and that gain is counted. One that runs out of steps may have up to 50 meV left. The size correction (after Kumagai and Oba) uses a static permittivity of 8.9 to 9.0 by axis.", "Each charge's spin was chosen at a k-point that splits degenerate levels, and in PBEsol unless another came close there, so a higher one may be the true one. An electron that might trap itself beside it wasn't sought. Only the nearest neighbours are listed, so longer bonds may be left out.", "The remaining notes are on the crystal's structure and ground state.", "The gap in r²SCAN is typically 20 to 30% too narrow, by our tests."], "caution": "Some of these results are doubtful; see the notes after them.", "structure": {"cell": {"a": 5.47, "c": 10.183}, "sites": [["Cd", "4a", 0, 0, 0], ["Be", "4b", 0, 0, 0.5], ["S", "8d", 0.3137, 0.25, 0.125]], "relaxed_in": "r²SCAN", "starting_structure": "a calculated one from the Alexandria database"}, "values": {"stable_charges": null, "transition_levels": null, "formation_energy_with_fermi_level_at_valence_band_top_eV": null, "formation_energy_with_fermi_level_in_mid_gap_eV": null}, "ground_state": {"method": "r²SCAN", "program": "our DFT code", "energy_above_hull_meV_per_atom": 36, "magnetic_order": "none"}, "notes_on_the_results": {"notes": ["The band edges are HSE06's, by our DFT code, 3.5 eV apart. Aligned by the mean electrostatic potential, HSE06's valence-band top lies 0.42 eV below r²SCAN's, and its conduction-band bottom 0.13 eV above r²SCAN's, whose gap is 2.98 eV with the supercell's settings. Unless it is said below, a deep level stays put while those edges move, so its depth changes by that edge's shift.", "The defect's levels aren't settled, since at a charge of +2, +1, −1 and −2 a run didn't finish or didn't settle.", "The study goes on without counting those runs of the defect, so none of the numbers below is settled. That leaves no calculated state at a charge of −1, though one there may be stable. It may lie far lower, so any formation energy below may be far too high, and any charge beyond those that were calculated is a guess. As the Fermi level rises through the gap, the defect's charge goes from +1 to 0. (+1/0) lies 1.22 eV above the valence-band top and 2.30 eV below the conduction-band bottom.", "At a charge of 0, it has 4 S at 2.63 Å, where Cd had 4 S at 2.54 Å. At a charge of +1, with one unpaired electron and 76% of the atoms' spin on one Yb, it has 4 S at 2.57 Å, where Cd had 4 S at 2.54 Å.", "Formation energy, not settled: 1.14 eV with the Fermi level in mid-gap (−0.09 eV at the valence-band top and 1.14 eV at the conduction-band bottom), under the conditions of growth that favour the defect most, with chemical potentials, counted from the elements at 0 K, of −3.30 eV for Yb and 0.00 eV for Cd, in equilibrium with solid CdS from the Materials Project and solid YbS from the Materials Project. Where the energy is below zero, the defect would form until it had moved the Fermi level. These energies put the crystal 36 meV per atom above its competing phases of other formulas, so it is taken as level with them, which narrows the chemical potentials' range or fixes them.", "At a charge of +1 the defect can capture an electron from the conduction-band bottom, which frees 2.30 eV. Its luminescence isn't settled, since its levels aren't, so these numbers are only for information. The atoms then move, by 2.9 amu^½ Å in mass-weighted distance, and give 0.29 eV to phonons, so the emission peaks at 2.01 eV. Of that relaxation, 0.14 eV is the correction for the cell's size, mostly for the ions' polarisation beyond it. The motion and its forces are only those within the cell. By the forces that set off that motion, the phonons' mean energy is 40 meV, and so the Huang–Rhys factor is 7.1. That makes the band 0.25 eV wide at half its height in the cold, and 0.31 eV at 300 K. The two states' parabolas cross 3.5 eV up, which is the classical barrier to capture without light. Any error in HSE06's gap passes into these energies.", "At a charge of +2, +1, −1 and −2 at least one starting structure didn't settle, or rearranged the whole cell, and is left out. Where Yb has a partly filled d or f shell, its levels are less sure, since r²SCAN misplaces such a shell. At a charge of +2 a state with two unpaired electrons lay lowest in PBEsol, but had some of its charge in a band. So the one that was kept, with no unpaired electrons, may be an excited state, and that charge more stable than it seems. Spin–orbit coupling is left out, though it is strong in the f shell of Yb."]}, "run_times": {"this_property": ["Our DFT code, r²SCAN single point (8 atoms, 75 k-points): 7 s on 4 vCPUs (Intel Xeon).", "Our DFT code, HSE06 single point (8 atoms, 75 k-points): 28 s on 16 vCPUs (Intel Xeon).", "Our DFT code, r²SCAN single point with band energies (8 atoms, 147 k-points, bands at 4 k-points): 8 s on 4 vCPUs (Intel Xeon).", "Our DFT code, r²SCAN DFPT Γ-point phonons, permittivity and Born charges with their ground state (8 atoms, 5×5×5 k-mesh, further k-points of its own for the field's response): 19 s on 16 vCPUs (AMD EPYC).", "pydefect, finite-size charge corrections, 15 runs: 1 to 4 s each on 4 vCPUs, summing to 38 s.", "Its runs, timed or not, include those on the perfect crystal, and any on an element, but not those behind its hull of competing phases."]}}